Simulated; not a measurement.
{"formula": "C40H26K2O8", "space_group": "C2/c", "property": "surface energy and band edges", "of": {"face": "(1 1 0)", "terminations": ["O, with half a plane of H at 0.26 Å, O (out of C2O) at 0.41 Å, H at 0.55 Å, C (out of HC2) at 0.68 Å, H at 0.97 Å, C (out of HC) at 1.13 Å and K at 1.26 Å beneath it as cut", "H (out of HC), with HC (out of HC2) at 0.50 Å, 2 C (out of C2O) at 0.79 Å, half a plane of H at 0.92 Å and HC3 at 1.39 Å beneath it as cut"]}, "method": {"name": "r²SCAN+rVV10 on a slab", "program": "dft"}, "notes": ["The cut isn't flat, but goes round some atoms.", "The cut breaks 1.0 C–C (1.49 Å) bonds per nm², besides 3.8 K–O (3.21 Å) contacts, for the two new faces together.", "The slab's two sides differ, so its energy and stress are their means, and any pair of numbers is in the order of the terminations.", "The slab is bare and stoichiometric. A learned potential (PET-OMat) chose its cut.", "The remaining notes are on the crystal's structure and ground state.", "The gap in r²SCAN+rVV10 is typically 20 to 30% too narrow, by our tests."], "caution": "Some of these results are doubtful; see the notes after them.", "structure": {"cell": {"a": 34.844, "b": 6.861, "c": 5.947, "beta": 97.21}, "sites": [["K", "4e", 0, 0.2045, 0.25], ["H", "4e", 0, 0.6471, 0.25], ["H", "8f", 0.0801, 0.3902, 0.406], ["H", "8f", 0.1185, 0.0981, 0.0291], ["H", "8f", 0.1456, 0.394, 0.3087], ["H", "8f", 0.1852, 0.108, 0.94], ["H", "8f", 0.1976, 0.382, 0.2271], ["H", "8f", 0.2378, 0.1156, 0.8681], ["C", "8f", 0.0546, 0.2363, 0.7836], ["C", "8f", 0.0948, 0.2424, 0.724], ["C", "8f", 0.1031, 0.327, 0.5225], ["C", "8f", 0.1249, 0.1634, 0.8721], ["C", "8f", 0.1406, 0.3292, 0.4684], ["C", "8f", 0.1625, 0.1696, 0.82], ["C", "8f", 0.1714, 0.2503, 0.6157], ["C", "8f", 0.2113, 0.2498, 0.5572], ["C", "8f", 0.2202, 0.3234, 0.3499], ["C", "8f", 0.2424, 0.1758, 0.7053], ["O", "8f", 0.0308, 0.3613, 0.6767], ["O", "8f", 0.0453, 0.1203, 0.9269]], "relaxed_in": "r²SCAN+rVV10", "starting_structure": "a measured one from the Crystallography Open Database", "slab": {"atoms": 228, "thickness_A": 20.2, "surface_cell": {"a": 5.95, "b": 17.76, "gamma": 97.1}}}, "values": {"mean_surface_energy_J_per_m2": null, "ionisation_energy_eV": null, "electron_affinity_eV": null}, "ground_state": {"method": "r²SCAN+rVV10", "program": "dft", "energy_above_hull_meV_per_atom": 146, "magnetic_order": "none"}, "notes_on_the_results": {"notes": ["As cut, the slab has an electric field inside, from a polar cut or from charge that passes between its sides, and it wasn't relaxed. Another termination of this face needn't have one. Such a field tilts a slab's levels, and makes its energy depend on its thickness. So its figures are unreliable, and none is given as a value."], "on_the_method": {"known_error": "None applies, since it gives no value."}}, "run_times": {"this_property": ["The learned potential PET-OMat, first guess at the structure, which DFT may not use (76 atoms): 22 s on 4 vCPUs (Intel Xeon).", "The learned potential PET-OMat, screening and relaxations of candidate slabs, 5 runs: from 12 s (at most 128 atoms) to 10 min (at most 200 atoms, 1 face) on 16 vCPUs, summing to 31 min.", "r²SCAN+rVV10 single point, 14 runs: from 15 s (76 atoms, 6 k-points, cell with vacuum) to 11 min (228 atoms, 40 k-points, cell with vacuum) on 16 vCPUs, summing to 44 min.", "r²SCAN+rVV10 relaxation in a fixed cell, 2 runs (9 k-points, cell with vacuum): 1.7 min (152 atoms, 8 steps) and 2.0 min (76 atoms, 20 steps) on 16 vCPUs (Intel Xeon).", "r²SCAN+rVV10 single point with band energies, 3 runs: from 8 s (76 atoms, 20 k-points, bands at 1 k-point) to 81 s (152 atoms, 12 k-points, bands at 29 k-points, cell with vacuum) on 16 vCPUs, summing to 98 s.", "HSE06 single point with band energies (76 atoms, 20 k-points, bands at 3 k-points): 48 s on 32 vCPUs (Intel Xeon).", "HSE06 single point (76 atoms, 6 k-points, cell with vacuum): 2.4 min on 16 vCPUs (Intel Xeon).", "Together these used 22 vCPU-hours.", "These runs were for 4 cuts of its faces together."]}}